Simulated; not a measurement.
{"formula": "C19H16BrP", "space_group": "P2_1", "property": "spin–orbit splittings at the band edges", "method": {"name": "r²SCAN with spin–orbit coupling", "program": "dft", "known_error": "In our tests on 11 semiconductors with no atom heavier than tellurium, r²SCAN's split-off energies were typically 5% under the measured ones (in Carrier and Wei, arXiv:cond-mat/0403409), while its gaps are usually too narrow, and its spin splittings have had only one test against measurement (Sakano et al., arXiv:1205.3005)."}, "notes": ["The bands, and so the gap, were made self-consistent with spin–orbit coupling, with no atom moved.", "Coordinates of k are in the reciprocal axes of the conventional cell.", "The remaining notes are on the crystal's structure and ground state.", "In a crystal of molecules, the gap in r²SCAN+rVV10 was typically 35 to 45% narrower than by G₀W₀ in our tests."], "values": {"r²SCAN_gap_without_the_coupling_eV": 2.73, "r²SCAN_gap_with_the_coupling_eV": 2.73, "valence_top_at": "zone-boundary point k = (0.5, 0, −0.5)", "conduction_bottom_at": "zone-boundary point k = (0.5, 0, −0.5)", "valence_spin_splitting_meV": 0, "valence_spin_splitting_coefficient_α_eV_Å": "under 0.05", "conduction_spin_splitting_meV": 0, "conduction_spin_splitting_coefficient_α_eV_Å": "under 0.05"}, "structure": {"cell": {"a": 10.057, "b": 6.897, "c": 10.754, "beta": 101.16}, "sites": [["C", "2a", 0.0056, 0, 0.323], ["C", "2a", 0.0268, 0.6931, 0.6606], ["C", "2a", 0.0715, 0.3211, 0.4], ["C", "2a", 0.1259, 0.2945, 0.0721], ["C", "2a", 0.1373, 0.9354, 0.3672], ["C", "2a", 0.1726, 0.4955, 0.1297], ["C", "2a", 0.1891, 0.1304, 0.8709], ["C", "2a", 0.1909, 0.2766, 0.9576], ["C", "2a", 0.2045, 0.2577, 0.4443], ["C", "2a", 0.2362, 0.0631, 0.4268], ["C", "2a", 0.2584, 0.5784, 0.0427], ["C", "2a", 0.2654, 0.1534, 0.7751], ["C", "2a", 0.2658, 0.4456, 0.9448], ["C", "2a", 0.3271, 0.7506, 0.0468], ["C", "2a", 0.341, 0.4752, 0.8469], ["C", "2a", 0.3418, 0.3167, 0.7609], ["C", "2a", 0.4006, 0.7891, 0.9507], ["C", "2a", 0.4068, 0.659, 0.8547], ["C", "2a", 0.422, 0.3139, 0.6575], ["H", "2a", 0.0153, 0.2846, 0.0459], ["H", "2a", 0.0444, 0.471, 0.4136], ["H", "2a", 0.0713, 0.3999, 0.7225], ["H", "2a", 0.0872, 0.5903, 0.1367], ["H", "2a", 0.1297, 0.7436, 0.6946], ["H", "2a", 0.1343, -0.0038, 0.8763], ["H", "2a", 0.1578, 0.1775, 0.14], ["H", "2a", 0.1633, 0.7847, 0.3552], ["H", "2a", 0.2321, 0.4809, 0.2257], ["H", "2a", 0.2677, 0.035, 0.7091], ["H", "2a", 0.2565, 0.5679, 0.5525], ["H", "2a", 0.3246, 0.8586, 0.1198], ["H", "2a", 0.3388, 0.0104, 0.4599], ["H", "2a", 0.4415, 0.1641, 0.6333], ["H", "2a", 0.4517, 0.927, 0.9503], ["H", "2a", 0.4793, 0.8823, 0.3142], ["P", "2a", 0.3388, 0.4299, 0.5055], ["Br", "2a", 0.4951, 0.2555, 0.2689]], "relaxed_in": "r²SCAN+rVV10", "starting_structure": "a measured one from the Crystallography Open Database"}, "ground_state": {"method": "r²SCAN+rVV10", "program": "dft", "energy_above_hull_meV_per_atom": 184, "magnetic_order": "none"}, "notes_on_the_results": {"notes": ["Without the coupling, neither edge is a threefold level that lies clear of the other bands, so no split-off energy is given.", "Spins at the valence edge: the band's two branches lie within 1 meV of each other. Near the zone-boundary point k = (0.5, 0, −0.5) they have no splitting that is linear in k, or one with a coefficient under 0.05 eV Å. The fit gives about 0.014, which is too small to be resolved here.", "Spins at the conduction edge: the band's two branches lie within 1 meV of each other. Near the zone-boundary point k = (0.5, 0, −0.5) they have no splitting that is linear in k, or one with a coefficient under 0.05 eV Å."]}, "run_times": {"this_property": ["r²SCAN single point, 2 runs (74 atoms): 19 s (18 k-points) and 24 s (54 k-points) on 16 vCPUs.", "r²SCAN single point with band energies, 2 runs (74 atoms, 18 k-points): 31 s (bands at 5 k-points) and 44 s (bands at 52 k-points) on 16 vCPUs.", "r²SCAN+SOC single point with band energies (74 atoms, 18 k-points, with a search for the band edges over many further k-points): 2.5 min on 16 vCPUs (AMD EPYC).", "Together these used 72 vCPU-minutes."]}}